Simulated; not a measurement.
{"formula": "Ba3Ti2VO8", "space_group": "P-3m1", "property": "phonon spectrum", "method": {"name": "harmonic phonons by finite displacements in r²SCAN+U", "program": "Our DFT code for the forces and phonopy 4.13 for the interpolation, with our own scripts for the force constants and sums", "known_error": "In our tests of r²SCAN, 11 of 136 crystals with a measured structure had an imaginary mode, and in 7 crystals whose lowest mode was at 20i to 73i cm⁻¹, VASP's lay within 9 cm⁻¹ of it."}, "notes": ["The force constants are from frozen waves at 6 distinct wavevectors, on a superlattice that is at least 11 Å across.", "Its magnetic state has less symmetry than its space group, as has any distortion that comes with it, which can split modes, and where it makes two kinds of one named point, the softer is listed.", "The LO–TO splitting is from Born charges and ε∞ found by perturbation theory in our DFT code with PBEsol+U, on the crystal as relaxed in PBEsol+U, with a U of 2.4 eV on V, so the longitudinal modes and the highest frequency are less sure than the rest.", "The optical frequencies at Γ are without the shift of the longitudinal modes.", "The zone's boundary is listed only where a wave doubles the cell.", "The dispersion's lines are in the reciprocal axes of the conventional cell, and run from Γ up to the wave that doubles the primitive cell. A point with * is interpolated, which is least sure for the lowest branches, and can make a real mode imaginary. At ζ = 0 the longitudinal modes have their shift for that direction. The moments make some equivalent directions unlike. Each line is only one of those, and its indices don't say which.", "A negative frequency is an imaginary one.", "The remaining notes are on the crystal's structure and ground state.", "In our tests on oxides, the gap in r²SCAN with a U missed measured ones by 0.5 eV on average, and was about as often too wide as too narrow.", "r²SCAN+U can choose the wrong magnetic order, or give one to a crystal that really has none."], "caution": "Some of these results are doubtful; see the notes after them.", "values": {"has_imaginary_modes": true, "most_imaginary_frequency_cm-1": -74, "most_imaginary_at": "Γ", "highest_frequency_cm-1": 890, "optical_frequencies_at_gamma_cm-1": [-74, -74, 91, 91, 97, 97, 99, 108, 124, 124, 135, 137, 137, 163, 163, 165, 183, 236, 256, 257, 292, 300, 301, 309, 309, 342, 342, 354, 354, 378, 400, 683, 684, 691, 691, 739, 771, 779, 795], "highest_longitudinal_frequency_at_gamma_cm-1": 880, "frequencies_at_zone_boundary_cm-1": {"A": [-73, -73, 51, 51, 72, 72, 96, 104, 104, 131, 131, 131, 131, 132, 136, 138, 160, 165, 165, 183, 242, 262, 262, 288, 289, 291, 311, 311, 345, 345, 353, 354, 360, 409, 685, 685, 689, 689, 773, 773, 783, 890], "M": [-42, 7, 31, 74, 81, 82, 85, 94, 94, 110, 119, 128, 142, 144, 165, 190, 200, 205, 215, 229, 232, 235, 248, 268, 272, 299, 315, 316, 326, 354, 358, 360, 394, 405, 684, 690, 705, 737, 748, 776, 780, 795], "L": [14, 29, 37, 78, 79, 89, 96, 99, 103, 119, 130, 133, 149, 154, 154, 189, 195, 211, 215, 221, 232, 249, 255, 268, 274, 288, 303, 326, 340, 341, 341, 362, 377, 378, 684, 690, 717, 733, 737, 776, 805, 806]}, "dispersion_cm-1": {"(ζ, 0, 0)": {"ζ = 0": [-74, -40, 0, 0, 0, 91, 91, 97, 99, 100, 108, 124, 124, 135, 137, 163, 163, 165, 173, 183, 236, 257, 268, 292, 300, 301, 309, 312, 342, 354, 354, 360, 378, 400, 683, 691, 691, 739, 765, 771, 779, 795], "ζ = 1/4*": [-63, 38, 40, 55, 62, 81, 84, 94, 103, 105, 108, 126, 138, 145, 154, 171, 176, 180, 189, 206, 216, 260, 262, 279, 292, 305, 309, 321, 330, 352, 354, 364, 383, 402, 684, 691, 696, 740, 756, 770, 787, 790], "ζ = 1/2": [-42, 7, 31, 74, 81, 82, 85, 94, 94, 110, 119, 128, 142, 144, 165, 190, 200, 205, 215, 229, 232, 235, 248, 268, 272, 299, 315, 316, 326, 354, 358, 360, 394, 405, 684, 690, 705, 737, 748, 776, 780, 795]}, "(ζ, ζ, 0)": {"ζ = 0": [-74, -40, 0, 0, 0, 91, 91, 97, 99, 100, 108, 124, 124, 135, 137, 163, 163, 165, 173, 183, 236, 257, 268, 292, 300, 301, 309, 312, 342, 354, 354, 360, 378, 400, 683, 691, 691, 739, 765, 771, 779, 795], "ζ = 1/3*": [-55, 20, 20, 73, 89, 89, 91, 96, 96, 105, 130, 130, 157, 172, 188, 188, 202, 205, 205, 207, 209, 209, 271, 271, 290, 290, 310, 330, 331, 348, 348, 365, 398, 398, 688, 689, 711, 740, 740, 778, 778, 791], "ζ = 1/2": [-42, 7, 31, 74, 81, 82, 85, 94, 94, 110, 119, 128, 142, 144, 165, 190, 200, 205, 215, 229, 232, 235, 248, 268, 272, 299, 315, 316, 326, 354, 358, 360, 394, 405, 684, 690, 705, 737, 748, 776, 780, 795]}, "(0, 0, ζ)": {"ζ = 0": [-74, -74, 0, 0, 0, 91, 91, 97, 97, 104, 108, 124, 124, 135, 137, 137, 163, 163, 183, 197, 236, 256, 257, 300, 301, 309, 309, 314, 342, 342, 354, 354, 396, 400, 683, 683, 691, 691, 765, 771, 779, 880], "ζ = 1/4*": [-74, -73, 31, 31, 69, 83, 83, 101, 102, 109, 123, 125, 125, 136, 138, 138, 163, 163, 183, 184, 239, 259, 259, 294, 294, 303, 310, 311, 344, 344, 354, 354, 375, 408, 684, 684, 690, 690, 768, 777, 778, 885], "ζ = 1/2": [-73, -73, 51, 51, 72, 72, 96, 104, 104, 131, 131, 131, 131, 132, 136, 138, 160, 165, 165, 183, 242, 262, 262, 288, 289, 291, 311, 311, 345, 345, 353, 354, 360, 409, 685, 685, 689, 689, 773, 773, 783, 890]}}, "density_of_states": {"bin_width_cm-1": 50, "percent_of_modes": [4, 12, 14, 11, 8, 10, 10, 9, 0, 0, 0, 0, 0, 6, 5, 7, 1, 0], "percent_imaginary": 2.7}, "mean_frequency_cm-1": null, "zero_point_energy_meV_per_atom": null, "vibrational_entropy_J_per_K_mol_atoms": null, "isochoric_heat_capacity_J_per_K_mol_atoms": null}, "structure": {"cell": {"a": 5.8, "c": 7.472}, "sites": [["Ba", "1a", 0, 0, 0], ["Ba", "2d", "1/3", "2/3", 0.3502], ["Ti", "2d", "1/3", "2/3", 0.7807], ["V", "1b", 0, 0, 0.5], ["O", "2d", "1/3", "2/3", 0.0187], ["O", "6i", 0.1666, 0.8334, 0.6811]], "relaxed_in": "r²SCAN+U (U = 1.4 eV on Ti and 1 eV on V)", "starting_structure": "a calculated one from the Alexandria database"}, "ground_state": {"method": "r²SCAN+U", "program": "our DFT code", "energy_above_hull_meV_per_atom": 26, "magnetic_order": "antiferromagnetic"}, "notes_on_the_results": {"notes": ["There are imaginary modes at 4 of the 6 wavevectors that were calculated. The lowest calculated mode is 74i cm⁻¹ at Γ. It has 69% of its kinetic energy on O and 29% on Ba, and moves the atoms mostly perpendicular to c. O moves furthest. So the crystal would distort at 0 K, unless zero-point motion prevents it. Heat can make such a structure stable, which harmonic phonons can't show.", "The sums over the modes don't count as values, since they need every mode to be real. With every imaginary mode, which is 2.7% of all, taken as a real one of the same size, the sums over the zone give a mean frequency of 303 cm⁻¹, a zero-point energy of 56.4 meV per atom, and at 298 K an entropy of 26.4 and a heat capacity of 20.2 J/(K·mol of atoms). The lowest gap in the spectrum runs from 409 to 683 cm⁻¹.", "The forces are those of its calculated antiferromagnetic order at 0 K.", "The remaining notes are on the crystal's structure and ground state.", "The lowest calculated mixture of competing phases rests on the fitted energy of V, with which that metal's compounds are usually off by 0.1 eV for each of its atoms, and seldom by over 0.3. Alloys and other metal-rich compounds of V are left out in r²SCAN+U, and one of them might lower the mixture."]}, "run_times": {"this_property": ["Our DFT code, r²SCAN+U single point, 119 runs (spin-polarised): from 36 s to 2.1 min (both of those: 28 atoms, 64 k-points) on 16 vCPUs, summing to 2.1 h.", "Our DFT code, PBEsol+U single point (28 atoms, 24 k-points, spin-polarised): 22 s on 4 vCPUs (AMD EPYC).", "Our DFT code, PBEsol+U single point (28 atoms, 108 k-points, spin-polarised): 21 s on 16 vCPUs (AMD EPYC).", "Our DFT code, PBEsol+U relaxation (28 atoms, 24 k-points, spin-polarised, 5 steps): 14 s on 16 vCPUs (AMD EPYC).", "Our DFT code, PBEsol+U single point with band energies, 3 runs (28 atoms, 108 k-points, spin-polarised): from 13 s (bands at 15 k-points) to 37 s (bands at 75 k-points) on 16 vCPUs (AMD EPYC), summing to 85 s.", "Our DFT code, PBEsol+U DFPT permittivity and Born charges with their ground state (28 atoms, 45 k-points, further k-points of its own for the field's response, spin-polarised): 59 s on 16 vCPUs (AMD EPYC).", "phonopy, phonon spectrum and thermal properties from given force constants (14 atoms): 6 s on 4 vCPUs (AMD EPYC).", "phonopy, phonon density of states from given force constants (14 atoms): 4 s on 4 vCPUs (AMD EPYC).", "phonopy, phonon dispersion from given force constants (14 atoms): 1 s on 4 vCPUs (Intel Xeon).", "Together these used 34 vCPU-hours."]}}